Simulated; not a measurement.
{"formula": "Na2PdO2", "space_group": "Immm", "property": "point defect", "of": {"defect": "Pd vacancy"}, "method": {"name": "r²SCAN supercell at one k-point, searched from several starting structures in PBEsol, corrected for its size, and set against HSE06's band edges", "program": "VASP 6.6.1, with our DFT code for the band edges and the permittivity, and pydefect 0.10.1 for the correction"}, "notes": ["Charges from +2 to −2 were calculated, in a supercell of 60 atoms whose images lie 9.5 Å apart. There, at one mean-value k-point, away from Γ, VASP relaxed 22 defect structures with PBEsol, and then, with r²SCAN, the best at each charge that the defect held. A relaxation stops, often at its first step in the second functional, once it is predicted to gain under 4 meV more in the first or 8 meV in the second, and that gain is counted. One that runs out of steps may have up to 50 meV left. The size correction (after Kumagai and Oba) uses a static permittivity of 5.4 to 10.6 by axis.", "At a charge of 0 or above, the vacancy's holes can bond the anions around it in many ways. So further starting structures brought those anions together, or moved one towards the empty site. The most promising new structures, if any, were also relaxed in r²SCAN, and count where it finds them clearly lower. A still lower one isn't ruled out.", "The remaining notes are on the crystal's structure and ground state.", "In our tests on compounds of Rh, Ir, Pd, Pt or Au with oxygen or a halogen, the gap in r²SCAN was typically 30 to 50% narrower than HSE06's, which may itself be too wide."], "caution": "Some of these results are doubtful; see the notes after them.", "structure": {"cell": {"a": 3.071, "b": 4.549, "c": 9.63}, "sites": [["Na", "4i", 0, 0, 0.3201], ["Pd", "2a", 0, 0, 0], ["O", "4j", 0.5, 0, 0.14]], "relaxed_in": "r²SCAN", "starting_structure": "a calculated one, made by putting other elements into a structure from the Materials Project or the Crystallography Open Database and relaxing it with the learned potential PET-OMat"}, "values": {"host_band_gap_eV": 3.11, "stable_charges": [0, -1, -2], "further_charges_may_be_stable": true, "transition_levels": [{"charges": "0/-1", "above_valence_band_eV": 0.96, "below_conduction_band_eV": 2.15}, {"charges": "-1/-2", "above_valence_band_eV": 2.12, "below_conduction_band_eV": 0.99}], "formation_energy_with_fermi_level_at_valence_band_top_eV": {"+1": 2.89, "0": 2.18, "-1": 3.14, "-2": 5.27}, "formation_energy_with_fermi_level_in_mid_gap_eV": 1.59, "growth_for_these_energies": {"favours_the_defect": "most", "chemical_potentials_from_elements_at_0_K_eV": {"Pd": -0.78}, "in_equilibrium_with": ["solid Na₂O from the Materials Project", "solid Na₂PdO₃ (structure by analogy)"]}, "opposite_growth": {"chemical_potentials_from_elements_at_0_K_eV": {"Pd": 0.0}, "in_equilibrium_with": ["elemental Pd"], "adds_to_formation_energy_eV": 0.78}, "unpaired_electrons": {"0": 0, "-1": 1, "-2": 0}, "capture_of_a_carrier": {"charge_before": -2, "captures": "hole", "zero_phonon_line_eV": 2.12, "relaxation_energy_eV": 0.37, "mean_phonon_energy_meV": 57, "huang_rhys_factor": 6.5, "classical_barrier_to_nonradiative_capture_eV": 2.11, "emission_peak_if_radiative_eV": 1.76, "emission_width_at_300_K_eV": 0.38}}, "ground_state": {"method": "r²SCAN", "program": "our DFT code", "energy_above_hull_meV_per_atom": 0, "magnetic_order": "none"}, "notes_on_the_results": {"notes": ["Aligned by the mean electrostatic potential, HSE06's valence-band top lies 0.90 eV below r²SCAN's, and its conduction-band bottom 0.65 eV above r²SCAN's, whose gap is 1.56 eV with the supercell's settings. Unless it is said below, a deep level stays put while those edges move, so its depth changes by that edge's shift.", "At a charge of −2, its 4 nearest O (at first 2.04 Å away) move about 0.25 Å outwards. At a charge of −1, with one unpaired electron and 94% of the atoms' spin on two Pd and four O, its 4 nearest O (at first 2.04 Å away) move about 0.2 Å outwards. At a charge of 0, its 4 nearest O (at first 2.04 Å away) move about 0.2 Å outwards.", "At a charge of −2 the defect can capture a hole from the valence-band top, which frees 2.12 eV. The atoms then move, by 1.5 amu^½ Å in mass-weighted distance, and give 0.37 eV to phonons, so the emission peaks at 1.76 eV. Of that relaxation, 0.22 eV is the correction for the cell's size, mostly for the ions' polarisation beyond it. The motion and its forces are only those within the cell. By the forces that set off that motion, the phonons' mean energy is 57 meV, and so the Huang–Rhys factor is 6.5. That makes the band 0.34 eV wide at half its height in the cold, and 0.38 eV at 300 K. The two states' parabolas cross 2.1 eV up, which is the classical barrier to capture without light. Any error in HSE06's gap passes into these energies. Stiff modes rule the phonons' mean energy, so the Huang–Rhys factor is a lower bound. In our tests in GaN, this method's emission peaks were 0.15 to 0.9 eV too low.", "With the Fermi level at the conduction-band bottom, Na on Pd's site and a distant vacancy of Na together cost 1.3 eV less, so there this vacancy may turn into such a pair.", "With the Fermi level at the valence-band top, the formation energy is 4.33 eV at a charge of +2. By these runs that charge is never stable, and in a larger cell the defect may not keep it.", "O₂ is taken as no richer than at 1000 K and 1 bar, and all else is at 0 K. With the Fermi level less than 0.48 eV below the conduction-band bottom its energy is below zero, so it would form until it had pushed the Fermi level back.", "The size correction reaches 1.6 eV, so the energy at a charge of −2 is less sure. In such a compound of Pd, HSE06's gap may be too wide as well as too narrow, and the levels' depths err with it. The edges' error also passes into the formation energies of charged states, and of those with a shallow or localised carrier."], "on_the_method": {"known_error": "This sort of defect wasn't checked systematically, but donors' levels deeper than 0.1 eV were 0.4 eV from measured ones on average, and anion vacancies' 0.6 eV; formation energies were 0.5 eV off for Schottky and Frenkel pairs, nearly all in halides, and a like calculation of neutral oxygen vacancies was 0.8 eV off."}}, "run_times": {"this_property": ["Our DFT code, r²SCAN single point (5 atoms, 135 k-points): 7 s on 4 vCPUs (Intel Xeon).", "Our DFT code, HSE06 single point with band energies (5 atoms, 135 k-points, bands at 7 k-points): 34 s on 16 vCPUs (Intel Xeon).", "Our DFT code, r²SCAN single point with band energies (5 atoms, 384 k-points, bands at 4 k-points): 8 s on 4 vCPUs (Intel Xeon).", "Our DFT code, r²SCAN DFPT Γ-point phonons, permittivity and Born charges with their ground state (5 atoms, 240 k-points, further k-points of its own for the field's response): 12 s on 16 vCPUs (Intel Xeon).", "pydefect, finite-size charge corrections, 29 runs: 2 to 5 s each on 4 vCPUs (AMD EPYC), summing to 82 s.", "Its runs, timed or not, include those on the perfect crystal, and any on an element, but not those behind its hull of competing phases."]}}